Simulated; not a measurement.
{"formula": "Sc2RhAu", "space_group": "P4/mmm", "property": "orbital make-up of the electronic states", "method": {"name": "r²SCAN, with Löwdin's projections of the states", "program": "our DFT code", "known_error": "In our tests on 61 crystals, our DFT code and VASP agreed within 0.05 eV on a centre and 1 point on a share nine times in ten, but another choice of orbitals often changes a share by 10 to 60% of itself, and typically moves a centre by 0.1 eV, or by 0.3 for an early metal's d and 0.7 for a metal's p."}, "notes": ["Our DFT code projects the states on free atoms' orbitals, made orthogonal by Löwdin's method, and our own script averages over energy, so counts and shares are approximate.", "A shell's centre is the mean energy of the middle 80% of its filled states, over all its element's atoms, and its marks are the means around their 10% and 90% points. Its count includes its share of the bonds, so a formally empty shell has one too.", "Energies are from the Fermi level, and states are counted down to −12 eV, or −17 for Sc 3d. A shell may have gaps between its marks, so its centre is a mean and needn't be a level. Weight in a distant band can pull a mark far out, and the centre too.", "Densities of states are of both spins, and are converged to about 5%, except beside narrow peaks and in dips. Those at the Fermi level are averaged over about 0.1 eV, so beside a steep edge they take in its tail.", "The rest of the states lies in shells that aren't named, such as most elements' outer s, or in no orbital, as between the atoms. Most metals' empty p shells aren't projected on, so their neighbours' counts and shares take in part of that weight.", "The d shell of Sc is wide enough to take in part of the neighbours' states, so its weight in the filled states and at the Fermi level can be too high.", "These states are calculated without spin–orbit coupling, which would split Au 5d."], "structure": {"cell": {"a": 3.251, "c": 6.805}, "sites": [["Sc", "2g", 0, 0, 0.2357], ["Rh", "1c", 0.5, 0.5, 0], ["Au", "1d", 0.5, 0.5, 0.5]], "relaxed_in": "r²SCAN", "starting_structure": "a calculated one from the Alexandria database"}, "values": {"filled_shells": {"Sc 3d": {"electrons_per_atom": 1.8, "centre_eV": -2.61, "lower_mark_eV": -5.4, "upper_mark_eV": -0.4}, "Rh 4d": {"electrons_per_atom": 8.4, "centre_eV": -2.95, "lower_mark_eV": -4.0, "upper_mark_eV": -1.9}, "Au 5d": {"electrons_per_atom": 9.6, "centre_eV": -5.31, "lower_mark_eV": -6.0, "upper_mark_eV": -4.0}}, "states_at_the_fermi_level_per_eV_per_atom": 0.58, "mean_states_per_eV_per_atom_in_ranges_from_the_fermi_level": {"−1.5 to 0 eV": 0.42, "−0.3 to 0 eV": 0.52, "0 to 0.3 eV": 0.7, "0 to 1.5 eV": 1.06}, "shares_at_the_fermi_level_percent": {"Sc 3d": 47, "Rh 4d": 21, "Au 5d": 4, "the rest": 28}, "states_at_the_fermi_level_per_eV_per_atom_of_its_element": {"Sc 3d": 0.55, "Rh 4d": 0.49, "Au 5d": 0.095}}, "ground_state": {"method": "r²SCAN", "program": "our DFT code", "energy_above_hull_meV_per_atom": 27, "magnetic_order": "none"}, "notes_on_the_results": {"notes": ["Within 1.5 eV of the Fermi level the density of states, per eV and atom and averaged over about 0.1 eV, is highest (1.62) at +1.35 eV. Within 1.5 eV of the Fermi level it is lowest (0.29) at −0.95 eV.", "The remaining notes are on the crystal's structure and ground state.", "The crystal's relaxation began in space group Pmmm with 4 atoms in the primitive cell, and ended within 0.03 Å of the higher symmetry of space group P4/mmm."]}, "run_times": {"this_property": ["Our DFT code, r²SCAN single point with density of states (4 atoms, 605 k-points, 4,000-point k-mesh for the density of states): 33 s on 4 vCPUs (AMD EPYC)."]}}